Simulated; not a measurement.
{"formula": "Li4TaO4", "space_group": "I4/m", "property": "magnetic ground state among collinear orders", "method": {"name": "r²SCAN", "program": "dft", "known_error": "On oxides and halides that come out as metals without a U in our tests, it told rightly whether a magnet has a net moment or is an antiferromagnet in 25 of 44, and gave moments to 32 of 38 that have no magnetic order. Its competing phases and elements may have used one too. Put on one zero, their energies agreed within 0.13 meV per atom in nine of ten, but about one magnetic run in fifty ended in another state."}, "notes": ["The values leave out spin–orbit coupling."], "values": {"magnetic_order": "none", "kind_of_order_is_decided_in_this_method": true, "net_moment_μB_per_formula_unit": 0.0}, "structure": {"cell": {"a": 7.655, "c": 3.242}, "sites": [["Li", "8h", 0.157, 0.3344, 0], ["Ta", "2a", 0, 0, 0], ["O", "8h", 0.0793, 0.7594, 0]], "relaxed_in": "r²SCAN", "starting_structure": "a calculated one from the Alexandria database"}, "ground_state": {"method": "r²SCAN", "program": "dft", "energy_above_hull_meV_per_atom": 105}, "notes_on_the_results": {"notes": ["No lower state came from starting with parallel spins."]}}